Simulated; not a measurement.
{"formula": "C8H12O2", "space_group": "P-1", "property": "spin–orbit splittings at the band edges", "method": {"name": "r²SCAN with spin–orbit coupling", "program": "dft", "known_error": "In our tests on 11 semiconductors with no atom heavier than tellurium, r²SCAN's split-off energies were typically 5% under the measured ones (in Carrier and Wei, arXiv:cond-mat/0403409), while its gaps are usually too narrow, and its spin splittings have had only one test against measurement (Sakano et al., arXiv:1205.3005)."}, "notes": ["The bands, and so the gap, were made self-consistent with spin–orbit coupling, with no atom moved.", "The crystal has an inversion, which with time reversal keeps every level twofold, so no band's spins are split.", "Coordinates of k are in the reciprocal axes of the conventional cell.", "The remaining notes are on the crystal's structure and ground state.", "In a crystal of molecules, the gap in r²SCAN+rVV10 was typically 35 to 45% narrower than by G₀W₀ in our tests."], "structure": {"cell": {"a": 5.751, "b": 5.909, "c": 10.495, "alpha": 102.11, "beta": 90.21, "gamma": 94.5}, "sites": [["C", "2i", 0.0243, 0.4865, 0.3165], ["C", "2i", 0.0556, 0.6767, 0.2369], ["C", "2i", 0.179, 0.8783, 0.3371], ["C", "2i", 0.237, 0.5718, 0.1362], ["C", "2i", 0.285, 0.4958, 0.3522], ["C", "2i", 0.3391, 0.7539, 0.4156], ["C", "2i", 0.3571, 0.7556, 0.0756], ["C", "2i", 0.3942, 0.45, 0.2166], ["H", "2i", 0.0444, 0.6815, 0.7416], ["H", "2i", 0.05, 0.9713, 0.3992], ["H", "2i", 0.0855, 0.4638, 0.5989], ["H", "2i", 0.0999, 0.2785, 0.8086], ["H", "2i", 0.1438, 0.4456, 0.058], ["H", "2i", 0.2766, 1.0053, 0.2918], ["H", "2i", 0.2961, 0.7883, 0.519], ["H", "2i", 0.3042, 0.9661, 0.9645], ["H", "2i", 0.3342, 0.3778, 0.4129], ["H", "2i", 0.3861, 0.2642, 0.1742], ["H", "2i", 0.4238, 0.4819, 0.7809], ["H", "2i", 0.5237, 0.8089, 0.4088], ["O", "2i", 0.217, 0.8391, 0.0002], ["O", "2i", 0.4369, 0.1709, 0.9037]], "relaxed_in": "r²SCAN+rVV10", "starting_structure": "a measured one from the Crystallography Open Database"}, "values": {"r²SCAN_gap_without_the_coupling_eV": 5.47, "r²SCAN_gap_with_the_coupling_eV": 5.47, "valence_top_at": "Γ", "conduction_bottom_at": "near k = (0, 0.5, −0.17)", "valence_spin_splitting_meV": 0, "valence_spin_splitting_coefficient_α_eV_Å": 0, "conduction_spin_splitting_meV": 0, "conduction_spin_splitting_coefficient_α_eV_Å": 0}, "ground_state": {"method": "r²SCAN+rVV10", "program": "dft", "energy_above_hull_meV_per_atom": 105, "magnetic_order": "none"}, "notes_on_the_results": {"notes": ["Without the coupling, neither edge is a threefold level that lies clear of the other bands, so no split-off energy is given.", "The remaining notes are on the crystal's structure and ground state.", "Its volume ends 7% smaller than in the measured structure from which it began. The calculation leaves out thermal and zero-point expansion."]}, "run_times": {"this_property": ["r²SCAN single point, 2 runs (44 atoms): 6 s (32 k-points) and 12 s (126 k-points) on 16 vCPUs (AMD EPYC).", "r²SCAN single point with band energies, 3 runs (44 atoms, 32 k-points): from 5 s (bands at 15 k-points) to 10 s (bands at 76 k-points) on 16 vCPUs (AMD EPYC), summing to 25 s.", "r²SCAN+SOC single point with band energies (44 atoms, 32 k-points, with a search for the band edges over many further k-points): 14 s on 16 vCPUs (AMD EPYC).", "Together these used 15 vCPU-minutes."]}}